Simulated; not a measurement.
{"formula": "MnNbF6", "space_group": "Fm-3m", "property": "effective masses", "method": {"name": "r²SCAN+U without spin–orbit coupling or phonons, as the bare bands' conductivity masses, averaged over each edge's carriers at 300 K", "program": "The DFT code and BoltzTraP2 26.3.1"}, "notes": ["The distance to the next band is the least at one k-point, among the states within 0.1 eV of the edge.", "The masses are averaged over magnetic domains.", "The moments are held in their order, which a real crystal may have lost at 300 K. Another order, even of nearly the same energy, can halve or double a heavy mass.", "Values are capped at 50 mₑ. A heavier mass is only rough, and the interpolation's noise can make it far too light.", "These masses can depend strongly on the U, and with the same U two codes differed by a quarter in one of our tests. Real carriers in such a crystal may hop as small polarons, which are left out.", "The remaining notes are on the crystal's structure and ground state.", "r²SCAN+U can choose the wrong magnetic order, or give one to a crystal that really has none."], "caution": "Some of these results are doubtful; see the notes after them.", "structure": {"cell": {"a": 8.187}, "sites": [["Mn", "4a", 0, 0, 0], ["Nb", "4b", 0.5, 0.5, 0.5], ["F", "24e", 0.2576, 0, 0]], "relaxed_in": "r²SCAN+U (U = 1.7 eV on Mn)", "starting_structure": "a calculated one from the Materials Cloud three-dimensional crystals database, as copied in the data set Massive Atomic Diversity"}, "values": {"electron_mass_mₑ": "over 50", "electron_density_of_states_mass_mₑ": 38, "effective_density_of_conduction_states_at_300_K_per_cm3": 5.8e+21, "distance_to_the_next_conduction_band_of_its_spin_eV": 0.0, "hole_mass_mₑ": 7.7, "hole_density_of_states_mass_mₑ": 8.5, "effective_density_of_valence_states_at_300_K_per_cm3": 6.2e+20, "distance_to_the_next_valence_band_of_its_spin_eV": 2.29}, "ground_state": {"method": "r²SCAN+U", "program": "dft", "energy_above_hull_meV_per_atom": 7, "magnetic_order": "antiferromagnetic"}, "notes_on_the_results": {"notes": ["Electrons: 62 mₑ in all directions. Their density-of-states mass, with all bands and valleys, is 37.6 mₑ. Two bands of one spin meet at the edge.", "The gap of these bands, 0.68 eV, is well under HSE06's, 2.26, but HSE06 can overstate the gaps of such compounds, so either may be the nearer.", "The magnetic cell is twice as large as the crystal's primitive cell. That folds the bands, so the next band can be the same one, brought from another wavevector.", "The remaining notes are on the crystal's structure and ground state.", "The crystal lies 7 meV per atom above another structure of this formula, a measured one (COD 1507759) in space group R-3.", "A distortion to a lower symmetry shifts atoms by up to 0.05 Å, which is averaged out in the structure that is given.", "The crystal has moments on Nb, which has no U, and in our tests on such compounds the gap in r²SCAN+U was typically a third of HSE06's."], "on_the_method": {"known_error": "We have no test on magnets or on bands as narrow as its electrons' and holes', whose masses depend strongly on the functional and the U, and whose real carriers often hop as small polarons."}}, "run_times": {"this_property": ["r²SCAN+U single point with band energies, 4 runs (16 atoms, 150 k-points, spin-polarised): from 13 s (bands at 30 k-points) to 78 s (bands at 320 k-points) on 16 vCPUs, summing to 2.6 min.", "r²SCAN+U single point with band energies (16 atoms, 150 k-points, bands at 1 k-point, spin-polarised): 25 s on 4 vCPUs (AMD EPYC).", "BoltzTraP2, band interpolation and Boltzmann transport (16 atoms, 8 bands, 144 irreducible k-points): 5 s on 4 vCPUs (AMD EPYC).", "Together these used 44 vCPU-minutes."]}}